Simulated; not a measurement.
{"formula": "ZnBeTe2", "space_group": "Pna2_1", "property": "piezoelectric response", "method": {"name": "r²SCAN+rVV10, from the Berry phases and stresses of strained cells, the Born charges and the vibrations at Γ, at 0 K, with the response to a field in r²SCAN", "program": "dft", "known_error": "In our tests of r²SCAN on three crystals like wurtzite, d₃₃ was 2 to 20% from the measured one, and a soft crystal's coefficients, or those whose electrons' and atoms' parts largely cancel, can be much further off."}, "notes": ["The coefficients are the independent ones of one domain, in Voigt's notation, with x along a and y in the plane of a and b. e is for a held strain, and d for a free crystal. Both change sign in the inverted crystal.", "The values leave out spin–orbit coupling.", "The remaining notes are on the crystal's structure and ground state.", "The gap in r²SCAN+rVV10 is typically 20 to 30% too narrow, by our tests.", "With spin–orbit coupling a gap in r²SCAN+rVV10 is usually too narrow, so it needn't be nearer the real one than the gap without."], "caution": "Some of these results are doubtful; see the notes after them.", "structure": {"cell": {"a": 7.128, "b": 8.268, "c": 6.81}, "sites": [["Zn", "4a", 0.0863, 0.1241, 0], ["Be", "4a", 0.0787, 0.6257, 0.0017], ["Te", "4a", 0.071, 0.6132, 0.6414], ["Te", "4a", 0.0955, 0.1368, 0.6142]], "relaxed_in": "r²SCAN+rVV10", "starting_structure": "a calculated one from the Alexandria database"}, "values": {"largest_longitudinal_e_C_per_m2": 0.19, "largest_longitudinal_d_pC_per_N": 1.8, "largest_shear_d_pC_per_N": 2.0, "size_of_hydrostatic_d_pC_per_N": 0.6, "largest_longitudinal_g_mV_m_per_N": 21.0, "largest_thickness_coupling_k2_percent": 0.3, "largest_shear_thickness_coupling_k2_percent": 0.2, "largest_clamped_film_e31f_C_per_m2": 0.08, "largest_harvesting_figure_GPa": 0.08, "e_C_per_m2": {"e15": -0.02, "e24": -0.02, "e31": -0.04, "e32": -0.04, "e33": 0.19}, "d_pC_per_N": {"d15": -0.6, "d24": -0.9, "d31": -0.5, "d32": -0.6, "d33": 1.8}, "elastic_constants_GPa": {"C11": 102, "C12": 38.0, "C13": 25.2, "C22": 104, "C23": 25.8, "C33": 123, "C44": 26.8, "C55": 26.5, "C66": 32.8}}, "ground_state": {"method": "r²SCAN+rVV10", "program": "dft", "energy_above_hull_meV_per_atom": 10, "magnetic_order": "none"}, "notes_on_the_results": {"notes": ["The longitudinal e is largest in size along c, at +0.19 C/m². Of that, +0.71 comes from the electrons with the atoms held, and −0.52 from the atoms' shifts.", "A plate's most nearly longitudinal thickness vibration has a coupling k² of up to 0.3%, with the plate's normal along c. Along it, the static permittivity with the cell held is 9.5, and the stiffness against stretching is 123 GPa. A shear thickness vibration's k² is up to 0.2%, with the normal along (x, y, z) = (0.00, 0.61, 0.79). Its motion is along (x, y, z) = (0.00, 0.88, −0.48), with an e of 0.08 C/m² in size and a stiffness at zero field of 41.4 GPa. The static permittivity along that normal is 9.3.", "In a film that its substrate holds in the plane, the transverse coefficient e₃₁,f, which is the charge on its faces for a stretch in the plane, is up to 0.08 C/m² in size, with the film's normal along c. With that normal, e₃₁,f is −0.08 C/m² for a stretch along (x, y, z) = (0.00, 1.00, 0.00), against −0.07 for one across that. Of the −0.08, −0.49 comes from the electrons with the atoms held, and +0.41 from the atoms' shifts, to which the vibration at 185 cm⁻¹ (56% Zn and 44% Te, by kinetic energy) gives +0.23. The harvesting figure e₃₁,f²/ε is up to 0.08 GPa, with the normal along c, where the film's relative permittivity is 9.5.", "In size, the largest longitudinal d is 1.8 pC/N, along c. The largest voltage coefficient g of a plate with electrodes on its faces, which is d over the free crystal's permittivity, both along its normal, is 21.0 mV m/N, along c. The largest shear coefficient of any cut is 2.0 pC/N in size, with the field along (x, y, z) = (0.00, 0.54, 0.84), and the shear in a plane that contains the field. The hydrostatic coefficient, which is the polarisation that an equal pressure on all sides gives, is 0.6 pC/N in size. For a field along the polar axis, in whichever sense gives the larger result, the least of the three principal strain coefficients is −0.6 pC/N. That is no further from zero than its error of 0.8 pC/N, so its sign isn't settled.", "The electrons' and the atoms' parts largely cancel, so e and the figures that follow from it are rough."]}, "run_times": {"this_property": ["r²SCAN+rVV10 finite-difference Γ-point phonons with their ground state (16 atoms, 36 k-points): 1.8 min on 16 vCPUs (AMD EPYC).", "r²SCAN DFPT permittivity and Born charges with their ground state (16 atoms, 36 k-points, 100-point k-mesh for the density and further k-points of its own for the field's response): 2.2 min on 16 vCPUs (Intel Xeon).", "r²SCAN+rVV10 single point with Berry-phase polarisation, 7 runs (16 atoms, 48 k-points): 40 to 48 s each on 4 vCPUs (Intel Xeon), summing to 5.3 min.", "Together these used 85 vCPU-minutes."]}}